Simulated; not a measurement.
{"formula": "Ag2CuP4O12", "space_group": "C2/c", "property": "effective masses", "method": {"name": "r²SCAN without spin–orbit coupling or phonons, as the bare bands' conductivity masses, averaged over each edge's carriers at 300 K", "program": "The DFT code and BoltzTraP2 26.3.1"}, "notes": ["A carrier's mass is the harmonic mean over directions.", "The distance to the next band is the least at one k-point, among the states within 0.1 eV of the edge.", "A density-of-states mass is that of one band with both spins which would hold as many carriers.", "The moments are held in their order, which a real crystal may have lost at 300 K. Another order, even of nearly the same energy, can halve or double a heavy mass.", "Values are capped at 50 mₑ. A heavier mass is only rough, and the interpolation's noise can make it far too light.", "Coordinates of k are in the reciprocal axes of the conventional cell.", "The remaining notes are on the crystal's structure and ground state.", "r²SCAN can choose the wrong magnetic order, or give one to a crystal that really has none."], "caution": "Some of these results are doubtful; see the notes after them.", "values": {"electron_mass_mₑ": "over 50", "electron_masses_by_direction_mₑ": {"along b": 27, "along a": "over 50", "normal to the ab plane": "over 50"}, "electron_density_of_states_mass_mₑ": 16, "effective_density_of_conduction_states_at_300_K_per_cm3": 1.6e+21, "conduction_bottom_at": "Γ", "distance_to_the_next_conduction_band_of_its_spin_eV": 0.0, "distance_to_the_conduction_bottom_of_the_other_spin_eV": 2.01, "hole_mass_mₑ": 5.1, "hole_masses_by_direction_mₑ": {"at 13° from c": 2.4, "at 13° from the normal to the bc plane": 6.5, "along b": "over 50"}, "hole_density_of_states_mass_mₑ": 9.8, "effective_density_of_valence_states_at_300_K_per_cm3": 7.7e+20, "valence_top_at": "near k = (0.12, 0.03, −0.39)", "distance_to_the_next_valence_band_of_its_spin_eV": 0.0, "distance_to_the_valence_top_of_the_other_spin_eV": 0.01}, "structure": {"cell": {"a": 9.554, "b": 13.109, "c": 7.804, "beta": 95.32}, "sites": [["Ag", "8f", 0.1652, 0.1564, 0.1791], ["Cu", "4e", 0, 0.6389, 0.25], ["P", "8f", 0.1061, 0.1479, 0.6261], ["P", "8f", 0.1331, 0.4251, 0.1703], ["O", "4e", 0, 0.3757, 0.25], ["O", "4e", 0, 0.9025, 0.25], ["O", "8f", 0.0586, 0.1234, 0.4444], ["O", "8f", 0.1117, 0.4626, 0.6446], ["O", "8f", 0.1298, 0.2579, 0.677], ["O", "8f", 0.165, 0.36, 0.0232], ["O", "8f", 0.2465, 0.0855, 0.673]], "relaxed_in": "r²SCAN", "starting_structure": "a calculated one from the Materials Project"}, "ground_state": {"method": "r²SCAN", "program": "dft", "energy_above_hull_meV_per_atom": 0, "magnetic_order": "ferromagnetic", "kind_of_order_is_decided_in_this_method": false}, "notes_on_the_results": {"notes": ["Electrons, whose edge lies at Γ: 27.2 mₑ along b, 54 along a and 880 normal to the ab plane, with a harmonic mean of 53. Their density-of-states mass, that of one band with both spins which would hold as many carriers as all their valleys do, is 15.7 mₑ. Two bands of one spin meet at the edge, to within 5 meV. The other spin's edge lies about 2.01 eV higher.", "Holes, whose edge lies at a point near k = (0.12, 0.03, −0.39): 2.36 mₑ at 13° from c, 6.46 at 13° from the normal to the bc plane and 190 along b, with a harmonic mean of 5.14. Their density-of-states mass, that of one band with both spins which would hold as many carriers as all their valleys do, is 9.80 mₑ. At the edge's own wavevector, the next band of its spin lies 0.07 eV lower. Among the states within 0.1 eV of the edge, that vertical distance falls to zero. The other spin's edge lies about 0.01 eV lower.", "The gap of these bands, 1.13 eV, is well under HSE06's, 3.40, but HSE06 can overstate the gaps of such compounds, so either may be the nearer.", "The remaining notes are on the crystal's structure and ground state.", "The magnetic order is undecided, since the lowest states are too close to rank with confidence.", "Without a U, the gap in r²SCAN of a compound with moments on an open d shell can be several times too narrow."], "on_the_method": {"known_error": "We have no test on magnets or on bands as narrow as its electrons' and holes', whose masses depend strongly on the functional, and whose real carriers often hop as small polarons."}}, "run_times": {"this_property": ["r²SCAN single point with band energies, 6 runs (38 atoms, 80 k-points, spin-polarised): from 33 s (bands at 1 k-point) to 4.1 min (bands at 320 k-points) on 16 vCPUs (AMD EPYC), summing to 13 min.", "BoltzTraP2, band interpolation and Boltzmann transport (38 atoms, 10 bands, 443 irreducible k-points): 5 s on 4 vCPUs (Intel Xeon).", "Together these used 3.5 vCPU-hours."]}}